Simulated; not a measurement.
{"formula": "BaGe(PO4)2", "space_group": "C2/m", "property": "Seebeck coefficient against doping and temperature", "of": {"carriers": "electrons"}, "method": {"name": "Boltzmann equation at a constant relaxation time, on HSE06's bands with spin–orbit coupling, as our own script fitted them to its levels and r²SCAN's", "program": "The DFT code and BoltzTraP2 26.3.1"}, "notes": ["BoltzTraP2 interpolated the bands from 264 k-points that symmetry leaves distinct, and misses further points near the edges by about 1 meV.", "Each mass is that of one parabolic band with as many electrons and the same conductivity or Seebeck coefficient.", "The values without an axis are for grains of all orientations side by side. In so low a symmetry the axes are the conductivity's principal ones, which are found anew at each doping and temperature.", "While one sign of carrier conducts, the coefficient depends on how the relaxation time changes with energy, and not on its length. The second set of values has scattering in proportion to the density of states, which in doped crystals missed measurements by more, nearly always falling short, and sometimes had the wrong sign.", "Doping only moves the Fermi level in the static crystal's bands, which is crude at 10²¹ per cm³. Phonon drag and polarons are left out, and whether the crystal can be so doped or so heated isn't calculated.", "The remaining notes are on the crystal's structure and ground state.", "The gap in r²SCAN is typically 20 to 30% too narrow, by our tests."], "caution": "Some of these results are doubtful; see the notes after them.", "structure": {"cell": {"a": 7.978, "b": 5.091, "c": 7.735, "beta": 95.07}, "sites": [["Ba", "2a", 0, 0, 0], ["Ge", "2c", 0, 0, 0.5], ["P", "4i", 0.3694, 0, 0.696], ["O", "4i", 0.2291, 0, 0.5493], ["O", "4i", 0.3174, 0, 0.8794], ["O", "8j", 0.0189, 0.253, 0.3244]], "relaxed_in": "r²SCAN", "starting_structure": "a measured one from the Crystallography Open Database"}, "values": {"net_doping_per_cm3": [1e+18, 1e+19, 1e+20, 1e+21], "seebeck_coefficient_microvolt_per_K": {"300 K": [-431, -239, -88, -50], "600 K": [-542, -346, -176, -88], "900 K": [-627, -430, -248, -117]}, "seebeck_coefficient_with_scattering_by_density_of_states_microvolt_per_K": {"300 K": [-376, -188, -43, 15], "600 K": [-464, -268, -89, -4], "900 K": [-526, -329, -142, -35]}, "seebeck_coefficient_by_axis_microvolt_per_K": {"best conducting": {"300 K": [-435, -243, -94, -70], "600 K": [-558, -364, -198, -115], "900 K": [-658, -462, -280, -144]}, "second": {"300 K": [-429, -236, -84, -17], "600 K": [-528, -333, -157, -34], "900 K": [-592, -395, -208, -50]}, "third": {"300 K": [-426, -234, -80, -8], "600 K": [-521, -325, -148, -22], "900 K": [-582, -385, -197, -39]}}, "conductivity_over_relaxation_time_1e18_per_ohm_m_s": {"300 K": [0.046, 0.45, 4.2, 25], "600 K": [0.04, 0.4, 3.7, 24], "900 K": [0.033, 0.33, 3.1, 22]}, "conductivity_over_relaxation_time_by_axis_1e18_per_ohm_m_s": {"best conducting": {"300 K": [0.063, 0.63, 6.0, 50], "600 K": [0.06, 0.59, 5.7, 49], "900 K": [0.055, 0.55, 5.4, 48]}, "second": {"300 K": [0.041, 0.4, 3.6, 16], "600 K": [0.035, 0.34, 3.0, 13], "900 K": [0.026, 0.25, 2.3, 11]}, "third": {"300 K": [0.033, 0.32, 2.8, 10], "600 K": [0.027, 0.26, 2.3, 8.6], "900 K": [0.019, 0.19, 1.6, 7.1]}}, "fermi_level_above_the_conduction_band_bottom_eV": {"300 K": [-0.06, 0.0, 0.12, 0.33], "600 K": [-0.19, -0.07, 0.08, 0.3], "900 K": [-0.35, -0.17, 0.02, 0.28]}, "conductivity_mass_in_electron_masses": {"300 K": [0.62, 0.62, 0.68, 1.1], "600 K": [0.7, 0.7, 0.77, 1.2], "900 K": [0.85, 0.86, 0.91, 1.3]}, "seebeck_mass_in_electron_masses": {"300 K": [0.62, 0.62, 0.67, 1.7], "600 K": [0.73, 0.74, 0.84, 1.6], "900 K": [0.94, 0.95, 1.0, 1.5]}, "highest_power_factor_over_relaxation_time_1e10_W_per_m_K2_s": {"300 K": 6.4, "600 K": 19, "900 K": 30}, "doping_at_that_power_factor_per_cm3": {"300 K": 1e+21, "600 K": 9e+20, "900 K": 8e+20}, "seebeck_coefficient_at_that_power_factor_microvolt_per_K": {"300 K": -50, "600 K": -92, "900 K": -127}, "with_a_coefficient_of_at_least_100_microvolt_per_K": {"highest_power_factor_over_relaxation_time_1e10_W_per_m_K2_s": {"300 K": 3.3, "600 K": 18}, "doping_at_that_power_factor_per_cm3": {"300 K": 5e+19, "600 K": 7e+20}, "seebeck_coefficient_at_that_power_factor_microvolt_per_K": {"300 K": -128, "600 K": -101}}, "gap_of_these_bands_eV": 6.54}, "ground_state": {"method": "r²SCAN", "program": "dft", "energy_above_hull_meV_per_atom": 0, "magnetic_order": "none"}, "notes_on_the_results": {"notes": ["The bands are r²SCAN's, corrected by a fit to HSE06's own levels at 54 k-points. Near the edges the fit misses a point that is left out of it by about 3 meV, on average.", "The bands have a gap of 6.54 eV, against a gap of 5.34 eV in r²SCAN with spin–orbit coupling.", "Within 0.3 eV of their bottom, the conduction bands have minima at Γ (one valley) and at the zone-boundary point k = (1, 0, 0) (one valley, 0.20 eV higher). Here k is in the reciprocal axes of the conventional cell. Valleys with a barrier of under 15 meV between them count as one.", "The highest power factor is sought among the dopings of 10¹⁷ to 10²¹ per cm³ that give the coefficient the carriers' own sign, and leave the Fermi level within 0.5 eV of the gap. At 300 K it is still rising at one of those limits. At 300 and 600 K its coefficient is under 100 μV/K in size, so the carriers' own conduction of heat would leave a poor thermoelectric."], "on_the_method": {"known_error": "In our only tests with gaps over 1 eV in r²SCAN, on three oxides and TiCoSb, whose gaps reach 2.2 eV, it fell short of all 14 measured coefficients, typically by a third."}}, "run_times": {"this_property": ["r²SCAN+SOC single point with band energies, 5 runs (12 atoms, 64 k-points): from 8 s (bands at 12 k-points) to 49 s (bands at 176 k-points) on 16 vCPUs (AMD EPYC), summing to 1.8 min.", "Gaussian-process model of a hybrid's correction to the bands, 3 runs: 1 to 3 s each on 4 vCPUs (AMD EPYC), summing to 6 s.", "HSE06+SOC single point with band energies, 2 runs (12 atoms, 30 k-points, light settings): 60 s (bands at 19 k-points) and 71 s (bands at 23 k-points) on 16 vCPUs (AMD EPYC).", "BoltzTraP2, band interpolation and Boltzmann transport (12 atoms, 7 bands, 264 irreducible k-points): 6 s on 4 vCPUs (AMD EPYC).", "BoltzTraP2, band interpolation and search for valleys (12 atoms, 7 bands, 264 irreducible k-points): 3 s on 4 vCPUs (AMD EPYC).", "Together these used 64 vCPU-minutes."]}}